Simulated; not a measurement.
{"formula": "Pd5ZnAl6", "space_group": "P2/m", "property": "optical response and colour of a metal", "method": {"name": "r²SCAN", "program": "dft", "known_error": "In our tests on 21 metals, its reflectance near 633 nm missed the measured one by 4 percentage points in the median, but by 19 to 28 in copper, TiN and AuAl₂, and in an earlier test by 38 in VN."}, "notes": ["The spectrum is that of independent particles, without local fields or spin–orbit coupling. The free electrons' damping isn't calculated, but taken as 0.1 eV. The transitions between bands are smeared by 0.1 eV, and their lifetimes, which would smooth peaks and dips, are left out.", "A reflectance is a flat surface's at normal incidence, and the colour is that of its mirror reflection in daylight. They and ε are means over polarisations. The film is free-standing and has that mean ε, and the sunlight is AM1.5G. The sphere is far smaller than the wavelength, and a value for a range is a mean over photon energy.", "The lowest plasmon is taken as the first energy at which ε₁ rises through zero with an ε₂ under 2, or under 5 if that zero is sharp. The strongest peak of energy loss can lie far higher. Over 8 eV ε₁ often grazes zero, so the plasmon can be many eV wide, and another zero could have counted. Its energy hasn't been tested against measurement."], "values": {"unscreened_plasma_energy_of_free_electrons_eV": 6.71, "least_unscreened_plasma_energy_over_polarisations_eV": 6.3, "polarisation_of_plasmon_and_onset": "in the direction in which the crystal conducts best", "lowest_plasmon_eV": 17.49, "interband_onset_eV": null, "reflectance_percent": {"450 nm": 49, "550 nm": 48, "633 nm": 46, "650 nm": 47}, "permittivity_at_633_nm": {"ε1": -1.4, "ε2": 11}, "interband_ε2": {"0.5 eV": 60, "0.75 eV": 27, "1 eV": 13, "1.25 eV": 7.7, "1.5 eV": 5.6, "2 eV": 11, "3 eV": 11, "5 eV": 5.8}, "plasmonic_quality_−ε1/ε2_at_633_nm": 0.13, "colour_CIELAB": {"L*": 75, "a*": -2, "b*": -1, "C*": 2}, "sunlight_absorbed_by_an_opaque_piece_percent": 33, "daylight_through_a_10_nm_film_percent": 33, "width_of_hyperbolic_range_eV": 0.0, "absorption_of_a_small_sphere_in_water_um2_per_um3": {"400 to 700 nm": 21, "700 to 1350 nm": 6.1}, "mean_interband_ε2_from_800_to_2500_nm": 18}, "structure": {"cell": {"a": 4.3, "b": 6.16, "c": 6.8, "beta": 108.13}, "sites": [["Pd", "1a", 0, 0, 0], ["Pd", "2m", 0.335, 0, 0.6697], ["Pd", "2n", 0.3348, 0.5, 0.672], ["Zn", "1b", 0, 0.5, 0], ["Al", "2j", 0.5, 0.245, 0], ["Al", "4o", 0.1696, 0.248, 0.3385]], "relaxed_in": "r²SCAN", "starting_structure": "a calculated one from the Alexandria database"}, "ground_state": {"method": "r²SCAN", "program": "dft", "energy_above_hull_meV_per_atom": 55, "magnetic_order": "none"}, "notes_on_the_results": {"notes": ["The free electrons' plasma energy is 6.71 eV (7.1 along a, 6.7 along b and 6.3 perpendicular to the ab plane). The plasmon is given for light polarised in the direction in which the crystal conducts best. That polarisation's ε₁ first rises through zero at 4.93 eV, but with an ε₂ of 5.9 that is too damped to count as a plasmon. The lowest zero that is sharp, or has little loss, is the plasmon at 17.49 eV.", "Up to 8 eV, the mean ε₂ of the transitions between bands has a local peak of 13 at 2.4 eV. For light polarised in the direction in which the crystal conducts best, the ε₂ of the transitions between bands is already over 1 at 0.3 eV, the lowest energy that is looked at, so no onset is given. A clear window, in which it stays under 1 just above the plasmon, is looked for only where the plasmon lies under 5 eV.", "At 633 nm, depending on the polarisation, the reflectance runs from 44 to 49%, a contrast of 6 points by the unrounded values.", "Between 0.5 and 5 eV, a small sphere of it in water absorbs with its most prominent peak at 1.77 eV, where its cross-section for each volume is 23 μm² per μm³ and ε is −4.2 + 6.7i for the polarisation that absorbs most. By 5 eV that cross-section has risen further, to 67. The sphere's plasmon needs ε₁ near −3.5 and a small ε₂.", "From 6.20 eV to 6.80 eV, ε₁ is negative for one polarisation and positive for another, and that is the widest of several such stretches. But to count as hyperbolic it has to be larger in size than ε₂ in both, and no such range is 0.05 eV wide. Within that stretch it comes nearest at 6.36 eV, where ε is −0.21 + 5.8i nearly perpendicular to the ab plane and 0.43 + 5.6i along b.", "The remaining notes are on the crystal's structure and ground state.", "The crystal's structure is within 0.1 Å of space group Cmmm."]}, "run_times": {"this_property": ["r²SCAN single point with independent-particle optics (12 atoms, 350 k-points, 175-point k-mesh for the optics, 140 bands, k·p interpolation between the k-points): 43 s on 16 vCPUs (AMD EPYC)."]}}